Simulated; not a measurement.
{"series": "H that takes the H off one passivated site (at H115, a dangling bond on Ga, backed by two As and one O) in a stack of Al₂O₃ on Ga-terminated GaAs(001), by that H", "what_changes": "that H", "about": "These values are gathered from the members' own records, and the series may have further members that aren't given here. A pair of members is compared in the methods that have both. The methods disagree on it if two put it in opposite orders, each by more than any stated margin, and it's otherwise too close to tell if one is within that margin. Signs are counted likewise. A percentage is null where the mean size is within the margin. Agreement between methods doesn't show that they're right.", "quantities": [{"quantity": "the barrier from the start, in eV", "methods_and_checks": ["Plane-wave PAW DFT, with waves that fade out about a cutoff of 510 eV and end at 561, the one k-point (¼, ¼, ¼) and 0.01 eV of Gaussian smearing. A learned potential proposed each route, and r²SCAN and HSE06 each relaxed its ends and its elastic band, unless a member's note says otherwise. The other hybrids are single points on HSE06's path, and the other functionals on r²SCAN's. Each member has its own lowest route, so the partner atoms can differ, as well as what the series changes. A route has a start and an end. Each is this route's own local minimum, with the reactants or the products side by side, and their lowest form can lie well under it. A site alone was relaxed once from the clean stack's structure, with no search for lower forms. Against 10 measured activation energies of H₂'s reaction with dangling bonds and of the H's loss, with zero-point terms, HSE06 was 0.35 eV off on average (16% of their size). That missed our marks, but beat predicting no change between like cases. The others' mean misses were: HISS 0.36 eV (17%), r²SCAN 0.39 eV (18%). At the Si and Ge of a channel, its barriers counted from H₂ in the gas were on average 0.33 eV too low (21%), and its energies to free an H atom 0.48 eV too high (18%). Some of the measured barriers count from H₂ dissolved in the oxide, which could move that first error by 0.1 eV (6%) either way. Those are all in Si, SiGe, SiC or SiO₂, and no other material's, passivant's or step's energy was checked. For Al₂O₃ on Ga-terminated GaAs(001), the HSE06 barrier for holes from GaAs into amorphous Al₂O₃, as a mean over its interfaces, is 0.04 eV (1%) under the median of 3 laboratories' measurements, which span 0.7 eV. For Al₂O₃ on Ga-terminated GaAs(001), the HSE06 barrier for electrons from the valence edge of GaAs into amorphous Al₂O₃, as a mean over its interfaces, is 0.83 eV (24%) under the median of 2 laboratories' measurements. "], "members": [{"member": "H in a bond of the channel, with the charge +1", "note": "The step is Ga–H + H in a bond of the channel → bare Ga + H₂, in a cell of charge +1. In HSE06 and r²SCAN H259 starts on As90 alone, and not midway in a bond. In r²SCAN another route's start, with the reactants placed otherwise, lies 0.16 eV under this one's, so the barrier from there is that much higher.", "HSE06": 0.95, "HISS": 1.18, "r²SCAN": 0.86}, {"member": "H in a bond of the channel, with the charge −1", "note": "The step is Ga–H + H in a bond of the channel → bare Ga + H₂, in a cell of charge −1. In HSE06 and r²SCAN the end's H₂ is stretched, so it is bound to the site and not free. In HSE06 and r²SCAN the program warned that an end may lie above its minimum, which would make the barrier from it too low. In HSE06 and r²SCAN the path dips at least 0.07 eV under its start on that side of the top, so the barrier from that dip is higher.", "HSE06": 0.99, "HISS": 0.99, "r²SCAN": 1.0}, {"member": "a proton on an anion", "note": "The step is Ga–H + H on an anion → bare Ga + H₂, in a cell of charge +1.", "HSE06": 0.77, "HISS": 0.86, "r²SCAN": 0.68}], "agreement": {"margin": 0.05, "all methods": {"on_each_member's_sign": {"agree": 3, "disagree": 0}, "on_each_pair's_order": {"agree": 2, "disagree": 1}}, "HISS against HSE06": {"on_each_member's_sign": {"agree": 3, "disagree": 0}, "on_each_pair's_order": {"agree": 2, "disagree": 0, "too_close_to_tell": 1}, "mean_difference": 0.107, "mean_absolute_difference_as_percent_of_the_mean_size": 11.8, "mean_absolute_difference_in_changes_between_members_as_percent_of_their_mean_size": 104.5}, "r²SCAN against HSE06": {"on_each_member's_sign": {"agree": 3, "disagree": 0}, "on_each_pair's_order": {"agree": 2, "disagree": 0, "too_close_to_tell": 1}, "mean_difference": -0.0567, "mean_absolute_difference_as_percent_of_the_mean_size": 7.0, "mean_absolute_difference_in_changes_between_members_as_percent_of_their_mean_size": 45.5}}}, {"quantity": "the reverse barrier, in eV", "methods_and_checks": ["Plane-wave PAW DFT, with waves that fade out about a cutoff of 510 eV and end at 561, the one k-point (¼, ¼, ¼) and 0.01 eV of Gaussian smearing. A learned potential proposed each route, and r²SCAN and HSE06 each relaxed its ends and its elastic band, unless a member's note says otherwise. The other hybrids are single points on HSE06's path, and the other functionals on r²SCAN's. Each member has its own lowest route, so the partner atoms can differ, as well as what the series changes. A route has a start and an end. Each is this route's own local minimum, with the reactants or the products side by side, and their lowest form can lie well under it. A site alone was relaxed once from the clean stack's structure, with no search for lower forms. Against 10 measured activation energies of H₂'s reaction with dangling bonds and of the H's loss, with zero-point terms, HSE06 was 0.35 eV off on average (16% of their size). That missed our marks, but beat predicting no change between like cases. The others' mean misses were: HISS 0.36 eV (17%), r²SCAN 0.39 eV (18%). At the Si and Ge of a channel, its barriers counted from H₂ in the gas were on average 0.33 eV too low (21%), and its energies to free an H atom 0.48 eV too high (18%). Some of the measured barriers count from H₂ dissolved in the oxide, which could move that first error by 0.1 eV (6%) either way. Those are all in Si, SiGe, SiC or SiO₂, and no other material's, passivant's or step's energy was checked. For Al₂O₃ on Ga-terminated GaAs(001), the HSE06 barrier for holes from GaAs into amorphous Al₂O₃, as a mean over its interfaces, is 0.04 eV (1%) under the median of 3 laboratories' measurements, which span 0.7 eV. For Al₂O₃ on Ga-terminated GaAs(001), the HSE06 barrier for electrons from the valence edge of GaAs into amorphous Al₂O₃, as a mean over its interfaces, is 0.83 eV (24%) under the median of 2 laboratories' measurements. "], "members": [{"member": "H in a bond of the channel, with the charge +1", "note": "The step is Ga–H + H in a bond of the channel → bare Ga + H₂, in a cell of charge +1. In HSE06 and r²SCAN H259 starts on As90 alone, and not midway in a bond. In r²SCAN another route's start, with the reactants placed otherwise, lies 0.16 eV under this one's, so the barrier from there is that much higher.", "HSE06": 1.12, "HISS": 1.26, "r²SCAN": 1.02}, {"member": "H in a bond of the channel, with the charge −1", "note": "The step is Ga–H + H in a bond of the channel → bare Ga + H₂, in a cell of charge −1. In HSE06 and r²SCAN the end's H₂ is stretched, so it is bound to the site and not free. In HSE06 and r²SCAN the program warned that an end may lie above its minimum, which would make the barrier from it too low. In HSE06 and r²SCAN the path dips at least 0.07 eV under its start on that side of the top, so the barrier from that dip is higher.", "HSE06": 0.12, "HISS": 0.13, "r²SCAN": 0.14}, {"member": "a proton on an anion", "note": "The step is Ga–H + H on an anion → bare Ga + H₂, in a cell of charge +1.", "HSE06": 0.06, "HISS": 0.02, "r²SCAN": 0.07}], "agreement": {"margin": 0.05, "all methods": {"on_each_member's_sign": {"agree": 2, "disagree": 0, "too_close_to_tell": 1}, "on_each_pair's_order": {"agree": 3, "disagree": 0}}, "HISS against HSE06": {"on_each_member's_sign": {"agree": 2, "disagree": 0, "too_close_to_tell": 1}, "on_each_pair's_order": {"agree": 3, "disagree": 0}, "mean_difference": 0.0367, "mean_absolute_difference_as_percent_of_the_mean_size": 14.6, "mean_absolute_difference_in_changes_between_members_as_percent_of_their_mean_size": 17.0}, "r²SCAN against HSE06": {"on_each_member's_sign": {"agree": 3, "disagree": 0}, "on_each_pair's_order": {"agree": 3, "disagree": 0}, "mean_difference": -0.0233, "mean_absolute_difference_as_percent_of_the_mean_size": 10.0, "mean_absolute_difference_in_changes_between_members_as_percent_of_their_mean_size": 11.3}}}, {"quantity": "the reaction energy, in eV", "methods_and_checks": ["Plane-wave PAW DFT, with waves that fade out about a cutoff of 510 eV and end at 561, the one k-point (¼, ¼, ¼) and 0.01 eV of Gaussian smearing. A learned potential proposed each route, and r²SCAN and HSE06 each relaxed its ends and its elastic band, unless a member's note says otherwise. The other hybrids are single points on HSE06's path, and the other functionals on r²SCAN's. Each member has its own lowest route, so the partner atoms can differ, as well as what the series changes. A route has a start and an end. Each is this route's own local minimum, with the reactants or the products side by side, and their lowest form can lie well under it. A site alone was relaxed once from the clean stack's structure, with no search for lower forms. Against 10 measured activation energies of H₂'s reaction with dangling bonds and of the H's loss, with zero-point terms, HSE06 was 0.35 eV off on average (16% of their size). That missed our marks, but beat predicting no change between like cases. The others' mean misses were: HISS 0.36 eV (17%), r²SCAN 0.39 eV (18%). At the Si and Ge of a channel, its barriers counted from H₂ in the gas were on average 0.33 eV too low (21%), and its energies to free an H atom 0.48 eV too high (18%). Some of the measured barriers count from H₂ dissolved in the oxide, which could move that first error by 0.1 eV (6%) either way. Those are all in Si, SiGe, SiC or SiO₂, and no other material's, passivant's or step's energy was checked. For Al₂O₃ on Ga-terminated GaAs(001), the HSE06 barrier for holes from GaAs into amorphous Al₂O₃, as a mean over its interfaces, is 0.04 eV (1%) under the median of 3 laboratories' measurements, which span 0.7 eV. For Al₂O₃ on Ga-terminated GaAs(001), the HSE06 barrier for electrons from the valence edge of GaAs into amorphous Al₂O₃, as a mean over its interfaces, is 0.83 eV (24%) under the median of 2 laboratories' measurements. "], "members": [{"member": "H in a bond of the channel, with the charge +1", "note": "The step is Ga–H + H in a bond of the channel → bare Ga + H₂, in a cell of charge +1. In HSE06 and r²SCAN H259 starts on As90 alone, and not midway in a bond. In r²SCAN another route's start, with the reactants placed otherwise, lies 0.16 eV under this one's, so the barrier from there is that much higher.", "HSE06": -0.18, "HISS": -0.07, "r²SCAN": -0.16}, {"member": "H in a bond of the channel, with the charge −1", "note": "The step is Ga–H + H in a bond of the channel → bare Ga + H₂, in a cell of charge −1. In HSE06 and r²SCAN the end's H₂ is stretched, so it is bound to the site and not free. In HSE06 and r²SCAN the program warned that an end may lie above its minimum, which would make the barrier from it too low. In HSE06 and r²SCAN the path dips at least 0.07 eV under its start on that side of the top, so the barrier from that dip is higher.", "HSE06": 0.87, "HISS": 0.86, "r²SCAN": 0.86}, {"member": "a proton on an anion", "note": "The step is Ga–H + H on an anion → bare Ga + H₂, in a cell of charge +1.", "HSE06": 0.71, "HISS": 0.83, "r²SCAN": 0.61}], "agreement": {"margin": 0.05, "all methods": {"on_each_member's_sign": {"agree": 3, "disagree": 0}, "on_each_pair's_order": {"agree": 2, "disagree": 0, "too_close_to_tell": 1}}, "HISS against HSE06": {"on_each_member's_sign": {"agree": 3, "disagree": 0}, "on_each_pair's_order": {"agree": 2, "disagree": 0, "too_close_to_tell": 1}, "mean_difference": 0.0733, "mean_absolute_difference_as_percent_of_the_mean_size": 13.6, "mean_absolute_difference_in_changes_between_members_as_percent_of_their_mean_size": 12.4}, "r²SCAN against HSE06": {"on_each_member's_sign": {"agree": 3, "disagree": 0}, "on_each_pair's_order": {"agree": 3, "disagree": 0}, "mean_difference": -0.03, "mean_absolute_difference_as_percent_of_the_mean_size": 7.4, "mean_absolute_difference_in_changes_between_members_as_percent_of_their_mean_size": 11.4}}}]}